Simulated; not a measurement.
{"formula": "RbAgB2Br8", "space_group": "R-3", "property": "band gap", "method": {"name": "HSE06, without phonons or spin–orbit coupling, but for the values that name the coupling", "program": "dft"}, "notes": ["Coordinates of k are in the reciprocal axes of the conventional cell."], "structure": {"cell": {"a": 6.373, "c": 27.741}, "sites": [["Rb", "3a", 0, 0, 0], ["Ag", "3b", 0, 0, 0.5], ["B", "6c", 0, 0, 0.2518], ["Br", "6c", 0, 0, 0.3244], ["Br", "18f", 0.0181, 0.3103, 0.772]], "relaxed_in": "r²SCAN+rVV10", "starting_structure": "a calculated one from the Alexandria database"}, "values": {"band_gap_eV": 4.72, "gap_type": "indirect", "valence_top_at": "zone-boundary point k = (0.5, 0, 0.5)", "conduction_bottom_at": "Γ", "least_direct_gap_eV": 4.92, "least_direct_gap_at": "Γ", "band_gap_with_spin_orbit_eV": 4.69}, "ground_state": {"method": "r²SCAN+rVV10", "program": "dft", "energy_above_hull_meV_per_atom": 7, "band_gap_eV": 3.87, "magnetic_order": "none"}, "notes_on_the_results": {"notes": ["The gap with spin–orbit coupling is HSE06's, less the 0.03 eV that the coupling takes from the gap in r²SCAN on this structure."], "on_the_method": {"known_error": "In our tests on ten ionic halides to which it gave 4 to 6 eV, HSE06 was 1.1 to 2.6 eV narrower than the measured band gap."}}, "run_times": {"this_property": ["HSE06 single point with band energies (12 atoms, 25 k-points, bands at 5 k-points): 13 s on 16 vCPUs (AMD EPYC).", "r²SCAN single point, 2 runs (12 atoms): 8 s (32 k-points) and 17 s (196 k-points) on 4 vCPUs (Intel Xeon).", "r²SCAN single point with band energies, 2 runs (12 atoms, 32 k-points): 15 s (bands at 25 k-points) and 25 s (bands at 51 k-points) on 4 vCPUs (Intel Xeon).", "r²SCAN+SOC single point with band energies (12 atoms, 32 k-points, with a search for the band edges over many further k-points): 12 s on 16 vCPUs (Intel Xeon).", "Together these used 11 vCPU-minutes.", "Of these, the runs added for a study of the band edges with spin–orbit coupling (methods run: r²SCAN, r²SCAN+SOC) used 7.5 vCPU-minutes.", "A calculation may also rest on runs that weren't added for it."]}}